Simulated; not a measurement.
{"formula": "KCoF3", "space_group": "Pm-3m", "property": "the elastic constants, and the bulk, shear and Young's moduli, in a hybrid", "method": {"name": "small strains in a hybrid, starting from the crystal as relaxed in B3LYP", "program": "dft", "run_in": "B3LYP", "as_run": ["There are no reliable elastic constants in B3LYP. A cell loses over half of its gap, as it does where the electrons end in another state."], "in_general": "The crystal is strained slightly along each independent direction, in the hybrid that relaxed it and its own magnetic order. Each cell's atoms are relaxed on a coarse k-mesh, and r²SCAN's change of stress on a fine one corrects for that, except in a magnetic or correlated insulator, or where a strain nearly closes r²SCAN's gap. The moduli are Hill's means at 0 K. The DFT code relaxes the crystal and each strained cell's atoms, and gives the stresses. Our own scripts combine them and fit the constants."}, "caution": "Some of these results are doubtful; see the notes after them.", "structure": {"cell": {"a": 4.113}, "sites": [["K", "1a", 0, 0, 0], ["Co", "1b", 0.5, 0.5, 0.5], ["F", "3c", 0, 0.5, 0.5]], "relaxed_in": "B3LYP", "starting_structure": "a measured one from the Crystallography Open Database"}, "values": {"bulk_modulus_in_GPa": null, "shear_modulus_in_GPa": null, "Young's_modulus_in_GPa": null}, "notes_on_the_results": {"notes": ["There are no reliable elastic constants in B3LYP. A cell loses over half of its gap, as it does where the electrons end in another state.", "A linear fit to the stresses all the same gives, in GPa, C₁₁ = 138, C₁₂ = 42.7, C₄₄ = 35.9 (atoms relaxed under strains of about 1%, averaged over magnetic domains). Hill's mean of those gives a bulk modulus of 74.5 GPa and a shear modulus of 40.3 GPa. These numbers may be far off, and don't count as results."]}, "run_times": {"this_calculation": ["B3LYP relaxation in a fixed cell for the elastic constants, 5 runs (10 atoms, 108 k-points, spin-polarised): from 89 s to 6.2 min (both of those: 1 step) on 16 vCPUs, summing to 17 min."]}}